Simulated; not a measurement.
{"material": "amorphous Ge₀.₆Hf₀.₄O₂ on GaN", "family": "amorphous insulators on GaN and silicon carbide", "design": {"channel": "GaN", "host": "Ge", "guest": "Hf", "share": 0.4, "nitrogen": 0}, "what": "one periodic stack of amorphous Ge₀.₆Hf₀.₄O₂ and GaN(0001), with two interfaces", "formula": "Ga120Hf15Ge23H18N120O85", "method": "Quenched from the melt with the learned potential PET-MAD, and partly relaxed in r²SCAN with the channel's inner planes held. The barriers use this stack's line-up, HSE06 edges for the channel, and dielectric-dependent PBE0 edges for the vibrating glass. The channel is two mirrored halves, whose backs are capped with hydrogen and face each other across a gap.", "check_against_measurements": {"summary": "Barriers for holes were compared with 18 photoemission values from three groups, mostly of simple oxides on GaN. A change of insulator within one group's values was 0.63 eV off, against 1.03 eV for predicting no change, but among the metal oxides alone it was hardly better than predicting no change. Barriers for electrons failed the same check (1.6 eV off, no better than no change), and oxynitrides, the interface's own dipole and the other properties are unchecked.", "properties": {"barrier for holes": {"bar": "missed, with an error in a change of 0.63 eV, where 0.5 was allowed and predicting no change gives 1.03", "least_change_taken_as_resolved": "0.65 eV"}}, "failed": {"barrier for electrons": "an error in a change of 1.63 eV, against a bar of 0.50 and 1.60 for predicting no change"}}, "known_limit": "Against 12 measured cases on GaN and SiC, ten of this method's conduction edges were within about 0.8 eV, as often high as low. MgO's was about 3 eV too low, and that of an oxide of Al and Ti 1.5 eV too high. So a change in the barrier for electrons between insulators was no better than predicting none.", "caveats": ["By our own rule, a cell is partly crystallised if its cations' strongest Bragg peak is over half a perfect crystal's. Glassy ones have 0.15 to 0.4 of it, and some lie between.", "The hybrid's gaps of these glasses can miss those of real films by about 2 eV either way. Silica's is 9.9 eV against a measured 8.9 (Afanas'ev and Stesmans, 2000), and MgO's barriers on GaN are 2.3 eV for holes and 0.1 for electrons, against a measured 1.2 and 2.8 (Supardan and colleagues, 2019)."], "quench_ps": 13.8, "partly_crystallised": false, "strongest_bragg_peak_of_the_cations": 0.212, "barriers_ev": {"electrons": 1.512, "holes": 1.196}, "r2scan_gap_at_one_k_point_ev": 1.764, "largest_force_left_ev_angstrom": 0.098, "structure_from_learned_potential": {"lattice_angstrom": [[9.567, 5.524, 0.0], [-9.567, 5.524, 0.0], [0.0, 0.0, 47.664]], "sites_fractional": [["Ga", 0.0006, 0.5032, 0.5877], ["Ga", 0.165, 0.8354, 0.5884], ["Ga", 0.0013, 0.0024, 0.5886], ["Ga", 0.168, 0.3338, 0.5828], ["Ga", 0.3314, 0.6705, 0.5877], ["Ga", 0.3393, 0.1709, 0.5904], ["Ga", 0.5043, 0.4992, 0.5912], ["Ga", 0.6606, 0.8287, 0.5882], ["Ga", 0.4977, 0.0018, 0.5882], ["Ga", 0.6681, 0.339, 0.5886], ["Ga", 0.835, 0.6743, 0.591], ["Ga", 0.8295, 0.1632, 0.5818], ["N", 0.167, 0.6691, 0.5741], ["N", 0.3317, 0.002, 0.5754], ["N", 0.1705, 0.1691, 0.5752], ["N", 0.335, 0.5034, 0.5768], ["N", 0.4969, 0.8339, 0.5741], ["N", 0.5009, 0.3352, 0.5743], ["N", 0.6652, 0.6652, 0.5755], ["N", 0.8298, 0.9968, 0.5749], ["N", 0.6665, 0.1695, 0.5748], ["N", 0.8363, 0.5067, 0.5759], ["N", 0.001, 0.8374, 0.5747], ["N", 0.9985, 0.3316, 0.5749], ["Ga", 0.1673, 0.668, 0.5338], ["Ga", 0.3326, 0.0002, 0.5346], ["Ga", 0.1679, 0.1651, 0.5339], ["Ga", 0.3364, 0.5024, 0.5342], ["Ga", 0.4999, 0.8337, 0.5339], ["Ga", 0.4996, 0.3335, 0.5344], ["Ga", 0.6668, 0.6656, 0.5349], ["Ga", 0.8328, 0.9974, 0.5335], ["Ga", 0.6645, 0.1672, 0.5335], ["Ga", 0.8331, 0.5017, 0.5348], ["Ga", 0.9997, 0.8328, 0.5344], ["Ga", 0.0001, 0.3345, 0.5327], ["N", 0.0, 0.5, 0.5207], ["N", 0.1667, 0.8333, 0.5207], ["N", 0.0, 0.0, 0.5207], ["N", 0.1667, 0.3333, 0.5207], ["N", 0.3333, 0.6667, 0.5207], ["N", 0.3333, 0.1667, 0.5207], ["N", 0.5, 0.5, 0.5207], ["N", 0.6667, 0.8333, 0.5207], ["N", 0.5, 0.0, 0.5207], ["N", 0.6667, 0.3333, 0.5207], ["N", 0.8333, 0.6667, 0.5207], ["N", 0.8333, 0.1667, 0.5207], ["Ga", 0.0, 0.5, 0.4797], ["Ga", 0.1667, 0.8333, 0.4797], ["Ga", 0.0, 0.0, 0.4797], ["Ga", 0.1667, 0.3333, 0.4797], ["Ga", 0.3333, 0.6667, 0.4797], ["Ga", 0.3333, 0.1667, 0.4797], ["Ga", 0.5, 0.5, 0.4797], ["Ga", 0.6667, 0.8333, 0.4797], ["Ga", 0.5, 0.0, 0.4797], ["Ga", 0.6667, 0.3333, 0.4797], ["Ga", 0.8333, 0.6667, 0.4797], ["Ga", 0.8333, 0.1667, 0.4797], ["N", 0.1667, 0.6667, 0.4662], ["N", 0.3333, 1.0, 0.4662], ["N", 0.1667, 0.1667, 0.4662], ["N", 0.3333, 0.5, 0.4662], ["N", 0.5, 0.8333, 0.4662], ["N", 0.5, 0.3333, 0.4662], ["N", 0.6667, 0.6667, 0.4662], ["N", 0.8333, 1.0, 0.4662], ["N", 0.6667, 0.1667, 0.4662], ["N", 0.8333, 0.5, 0.4662], ["N", 0.0, 0.8333, 0.4662], ["N", 1.0, 0.3333, 0.4662], ["Ga", 0.1667, 0.6667, 0.4252], ["Ga", 0.3333, 1.0, 0.4252], ["Ga", 0.1667, 0.1667, 0.4252], ["Ga", 0.3333, 0.5, 0.4252], ["Ga", 0.5, 0.8333, 0.4252], ["Ga", 0.5, 0.3333, 0.4252], ["Ga", 0.6667, 0.6667, 0.4252], ["Ga", 0.8333, 1.0, 0.4252], ["Ga", 0.6667, 0.1667, 0.4252], ["Ga", 0.8333, 0.5, 0.4252], ["Ga", 0.0, 0.8333, 0.4252], ["Ga", 1.0, 0.3333, 0.4252], ["N", 0.0, 0.5, 0.4118], ["N", 0.1667, 0.8333, 0.4118], ["N", 0.0, 0.0, 0.4118], ["N", 0.1667, 0.3333, 0.4118], ["N", 0.3333, 0.6667, 0.4118], ["N", 0.3333, 0.1667, 0.4118], ["N", 0.5, 0.5, 0.4118], ["N", 0.6667, 0.8333, 0.4118], ["N", 0.5, 0.0, 0.4118], ["N", 0.6667, 0.3333, 0.4118], ["N", 0.8333, 0.6667, 0.4118], ["N", 0.8333, 0.1667, 0.4118], ["Ga", 0.0, 0.5, 0.3707], ["Ga", 0.1667, 0.8333, 0.3707], ["Ga", 0.0, 0.0, 0.3707], ["Ga", 0.1667, 0.3333, 0.3707], ["Ga", 0.3333, 0.6667, 0.3707], ["Ga", 0.3333, 0.1667, 0.3707], ["Ga", 0.5, 0.5, 0.3707], ["Ga", 0.6667, 0.8333, 0.3707], ["Ga", 0.5, 0.0, 0.3707], ["Ga", 0.6667, 0.3333, 0.3707], ["Ga", 0.8333, 0.6667, 0.3707], ["Ga", 0.8333, 0.1667, 0.3707], ["N", 0.1667, 0.6667, 0.3573], ["N", 0.3333, 1.0, 0.3573], ["N", 0.1667, 0.1667, 0.3573], ["N", 0.3333, 0.5, 0.3573], ["N", 0.5, 0.8333, 0.3573], ["N", 0.5, 0.3333, 0.3573], ["N", 0.6667, 0.6667, 0.3573], ["N", 0.8333, 1.0, 0.3573], ["N", 0.6667, 0.1667, 0.3573], ["N", 0.8333, 0.5, 0.3573], ["N", 0.0, 0.8333, 0.3573], ["N", 1.0, 0.3333, 0.3573], ["H", 0.3333, 1.0, 0.3359], ["H", 0.1667, 0.1667, 0.3359], ["H", 0.3333, 0.5, 0.3359], ["H", 0.5, 0.8333, 0.3359], ["H", 0.6667, 0.6667, 0.3359], ["H", 0.6667, 0.1667, 0.3359], ["H", 0.8333, 0.5, 0.3359], ["H", 0.0, 0.8333, 0.3359], ["H", 1.0, 0.3333, 0.3359], ["Ga", 0.9994, 0.4963, 0.9995], ["Ga", 0.1641, 0.8272, 0.9992], ["Ga", 0.002, 0.9955, 0.002], ["Ga", 0.1624, 0.3276, 0.0038], ["Ga", 0.3309, 0.6611, 0.0011], ["Ga", 0.3327, 0.164, 0.9999], ["Ga", 0.4986, 0.4993, 0.0012], ["Ga", 0.667, 0.8334, 0.0017], ["Ga", 0.4971, 0.9953, 0.0006], ["Ga", 0.6637, 0.3304, 0.9977], ["Ga", 0.8301, 0.6731, 0.9975], ["Ga", 0.8291, 0.1586, 0.9979], ["N", 0.1655, 0.6629, 0.0139], ["N", 0.3305, 0.9956, 0.0129], ["N", 0.1681, 0.1635, 0.015], ["N", 0.3314, 0.4959, 0.0149], ["N", 0.4965, 0.8299, 0.014], ["N", 0.4998, 0.3322, 0.0127], ["N", 0.6634, 0.6644, 0.014], ["N", 0.8357, 0.9982, 0.014], ["N", 0.6647, 0.1653, 0.0125], ["N", 0.8296, 0.5009, 0.0105], ["N", 0.9991, 0.8269, 0.0139], ["N", 0.9926, 0.3262, 0.0133], ["Ga", 0.1665, 0.6665, 0.0544], ["Ga", 0.3326, 0.999, 0.0541], ["Ga", 0.1673, 0.1659, 0.0552], ["Ga", 0.3338, 0.5002, 0.0553], ["Ga", 0.4993, 0.8329, 0.0547], ["Ga", 0.5003, 0.3331, 0.054], ["Ga", 0.667, 0.6665, 0.0546], ["Ga", 0.834, 0.0006, 0.0546], ["Ga", 0.667, 0.167, 0.0537], ["Ga", 0.8325, 0.5006, 0.053], ["Ga", 0.9998, 0.8317, 0.0544], ["Ga", 0.9979, 0.3322, 0.0543], ["N", 0.0, 0.5, 0.0679], ["N", 0.1667, 0.8333, 0.0679], ["N", 0.0, 0.0, 0.0679], ["N", 0.1667, 0.3333, 0.0679], ["N", 0.3333, 0.6667, 0.0679], ["N", 0.3333, 0.1667, 0.0679], ["N", 0.5, 0.5, 0.0679], ["N", 0.6667, 0.8333, 0.0679], ["N", 0.5, 0.0, 0.0679], ["N", 0.6667, 0.3333, 0.0679], ["N", 0.8333, 0.6667, 0.0679], ["N", 0.8333, 0.1667, 0.0679], ["Ga", 0.0, 0.5, 0.109], ["Ga", 0.1667, 0.8333, 0.109], ["Ga", 0.0, 0.0, 0.109], ["Ga", 0.1667, 0.3333, 0.109], ["Ga", 0.3333, 0.6667, 0.109], ["Ga", 0.3333, 0.1667, 0.109], ["Ga", 0.5, 0.5, 0.109], ["Ga", 0.6667, 0.8333, 0.109], ["Ga", 0.5, 0.0, 0.109], ["Ga", 0.6667, 0.3333, 0.109], ["Ga", 0.8333, 0.6667, 0.109], ["Ga", 0.8333, 0.1667, 0.109], ["N", 0.1667, 0.6667, 0.1224], ["N", 0.3333, 1.0, 0.1224], ["N", 0.1667, 0.1667, 0.1224], ["N", 0.3333, 0.5, 0.1224], ["N", 0.5, 0.8333, 0.1224], ["N", 0.5, 0.3333, 0.1224], ["N", 0.6667, 0.6667, 0.1224], ["N", 0.8333, 1.0, 0.1224], ["N", 0.6667, 0.1667, 0.1224], ["N", 0.8333, 0.5, 0.1224], ["N", 0.0, 0.8333, 0.1224], ["N", 1.0, 0.3333, 0.1224], ["Ga", 0.1667, 0.6667, 0.1635], ["Ga", 0.3333, 1.0, 0.1635], ["Ga", 0.1667, 0.1667, 0.1635], ["Ga", 0.3333, 0.5, 0.1635], ["Ga", 0.5, 0.8333, 0.1635], ["Ga", 0.5, 0.3333, 0.1635], ["Ga", 0.6667, 0.6667, 0.1635], ["Ga", 0.8333, 1.0, 0.1635], ["Ga", 0.6667, 0.1667, 0.1635], ["Ga", 0.8333, 0.5, 0.1635], ["Ga", 0.0, 0.8333, 0.1635], ["Ga", 1.0, 0.3333, 0.1635], ["N", 0.0, 0.5, 0.1769], ["N", 0.1667, 0.8333, 0.1769], ["N", 0.0, 0.0, 0.1769], ["N", 0.1667, 0.3333, 0.1769], ["N", 0.3333, 0.6667, 0.1769], ["N", 0.3333, 0.1667, 0.1769], ["N", 0.5, 0.5, 0.1769], ["N", 0.6667, 0.8333, 0.1769], ["N", 0.5, 0.0, 0.1769], ["N", 0.6667, 0.3333, 0.1769], ["N", 0.8333, 0.6667, 0.1769], ["N", 0.8333, 0.1667, 0.1769], ["Ga", 0.0, 0.5, 0.218], ["Ga", 0.1667, 0.8333, 0.218], ["Ga", 0.0, 0.0, 0.218], ["Ga", 0.1667, 0.3333, 0.218], ["Ga", 0.3333, 0.6667, 0.218], ["Ga", 0.3333, 0.1667, 0.218], ["Ga", 0.5, 0.5, 0.218], ["Ga", 0.6667, 0.8333, 0.218], ["Ga", 0.5, 0.0, 0.218], ["Ga", 0.6667, 0.3333, 0.218], ["Ga", 0.8333, 0.6667, 0.218], ["Ga", 0.8333, 0.1667, 0.218], ["N", 0.1667, 0.6667, 0.2314], ["N", 0.3333, 1.0, 0.2314], ["N", 0.1667, 0.1667, 0.2314], ["N", 0.3333, 0.5, 0.2314], ["N", 0.5, 0.8333, 0.2314], ["N", 0.5, 0.3333, 0.2314], ["N", 0.6667, 0.6667, 0.2314], ["N", 0.8333, 1.0, 0.2314], ["N", 0.6667, 0.1667, 0.2314], ["N", 0.8333, 0.5, 0.2314], ["N", 0.0, 0.8333, 0.2314], ["N", 1.0, 0.3333, 0.2314], ["H", 0.3333, 1.0, 0.2528], ["H", 0.1667, 0.1667, 0.2528], ["H", 0.3333, 0.5, 0.2528], ["H", 0.5, 0.8333, 0.2528], ["H", 0.6667, 0.6667, 0.2528], ["H", 0.6667, 0.1667, 0.2528], ["H", 0.8333, 0.5, 0.2528], ["H", 0.0, 0.8333, 0.2528], ["H", 1.0, 0.3333, 0.2528], ["O", 0.8463, 0.7255, 0.6273], ["O", 0.5181, 0.857, 0.6761], ["O", 0.5002, 0.1748, 0.7766], ["O", 0.4807, 0.4335, 0.8715], ["O", 0.8071, 0.1258, 0.9601], ["O", 0.1184, 0.9343, 0.8396], ["Ge", 0.5145, 0.33, 0.641], ["O", 0.1598, 0.8073, 0.9603], ["O", 0.3906, 0.9423, 0.9002], ["O", 0.6524, 0.8474, 0.9639], ["Ge", 0.4974, 0.2881, 0.8643], ["O", 0.188, 0.3239, 0.9654], ["Hf", 0.3561, 0.9446, 0.7964], ["O", 0.1446, 0.8058, 0.6267], ["O", 0.2121, 0.4398, 0.7536], ["Ge", 0.9869, 0.6167, 0.6974], ["Ge", 0.1416, 0.1792, 0.7119], ["O", 0.9974, 0.1998, 0.7165], ["Ge", 0.6624, 0.3831, 0.9262], ["Hf", 0.387, 0.7616, 0.8949], ["Hf", 0.9791, 0.8551, 0.9316], ["O", 0.7436, 0.414, 0.7874], ["O", 0.2142, 0.7459, 0.8647], ["O", 0.4324, 0.9169, 0.7563], ["O", 0.2488, 0.4734, 0.8678], ["O", 0.5058, 0.9931, 0.626], ["O", 0.8126, 0.5211, 0.6875], ["O", 0.4238, 0.3879, 0.7726], ["O", 0.7486, 0.1678, 0.76], ["Ge", 0.4983, 0.8453, 0.6398], ["O", 0.965, 0.6749, 0.8064], ["O", 0.0196, 0.4911, 0.962], ["O", 0.5832, 0.508, 0.7222], ["O", 0.016, 0.0472, 0.9147], ["O", 0.9846, 0.4474, 0.7172], ["O", 0.2902, 0.9384, 0.7079], ["Hf", 0.7619, 0.2241, 0.8828], ["O", 0.2331, 0.0248, 0.9171], ["Ge", 0.0958, 0.6425, 0.942], ["Ge", 0.4429, 0.2788, 0.7949], ["O", 0.2777, 0.3597, 0.9195], ["O", 0.0347, 0.5557, 0.7699], ["O", 0.585, 0.8598, 0.9172], ["Ge", 0.1495, 0.6619, 0.6402], ["O", 0.6235, 0.8128, 0.6255], ["Hf", 0.8372, 0.2252, 0.7181], ["O", 0.8038, 0.7844, 0.909], ["O", 0.4911, 0.5198, 0.9613], ["O", 0.2724, 0.6744, 0.7297], ["Ge", 0.3651, 0.4588, 0.8895], ["Ge", 0.5414, 0.9484, 0.8406], ["O", 0.8012, 0.4101, 0.9042], ["Ge", 0.1318, 0.9393, 0.7046], ["O", 0.7614, 0.1468, 0.681], ["Hf", 0.6307, 0.932, 0.7637], ["O", 0.4117, 0.0005, 0.8381], ["O", 0.2061, 0.645, 0.9159], ["Ge", 0.3215, 0.4827, 0.9501], ["O", 0.7866, 0.9136, 0.7784], ["Ge", 0.0038, 0.7011, 0.7695], ["O", 0.5271, 0.3574, 0.8257], ["O", 0.685, 0.3104, 0.7272], ["Ge", 0.6773, 0.2777, 0.765], ["Hf", 0.9322, 0.8818, 0.653], ["O", 0.283, 0.1245, 0.8026], ["Ge", 0.1923, 0.1095, 0.8345], ["Hf", 0.6442, 0.7061, 0.9342], ["Hf", 0.1722, 0.1556, 0.9378], ["O", 0.0098, 0.7969, 0.6832], ["Ge", 0.7313, 0.7362, 0.773], ["O", 0.6635, 0.5351, 0.918], ["O", 0.4998, 0.989, 0.9609], ["O", 0.0029, 0.0313, 0.6255], ["O", 0.3272, 0.6967, 0.6289], ["O", 0.952, 0.6512, 0.9285], ["O", 0.342, 0.1589, 0.9611], ["O", 0.4972, 0.4725, 0.6288], ["O", 0.6298, 0.3017, 0.9585], ["O", 0.6513, 0.1228, 0.9173], ["O", 0.5688, 0.7087, 0.7555], ["Ge", 0.6475, 0.4201, 0.7036], ["O", 0.4449, 0.6102, 0.9104], ["O", 0.917, 0.5518, 0.854], ["O", 0.05, 0.0025, 0.9651], ["O", 0.3167, 0.1545, 0.8635], ["O", 0.8144, 0.7333, 0.9618], ["O", 0.7269, 0.6139, 0.858], ["O", 0.0773, 0.444, 0.826], ["O", 0.4778, 0.7895, 0.8573], ["O", 0.6662, 0.3432, 0.6262], ["O", 0.6848, 0.6326, 0.8019], ["O", 0.1222, 0.0658, 0.6814], ["Hf", 0.219, 0.9238, 0.876], ["O", 0.26, 0.7536, 0.8068], ["Ge", 0.6542, 0.9973, 0.9433], ["O", 0.1195, 0.2151, 0.8346], ["Hf", 0.4092, 0.4881, 0.7414], ["O", 0.5526, 0.9475, 0.8027], ["O", 0.5067, 0.2552, 0.9065], ["O", 0.1813, 0.8581, 0.7668], ["O", 0.9588, 0.2772, 0.8758], ["O", 0.6967, 0.0697, 0.8551], ["Ge", 0.124, 0.5225, 0.7435], ["Ge", 0.0917, 0.3425, 0.8516], ["Ge", 0.6926, 0.9655, 0.6869], ["O", 0.6523, 0.29, 0.8587], ["O", 0.8639, 0.7186, 0.7554], ["O", 0.2994, 0.3329, 0.713], ["O", 0.028, 0.8136, 0.8894], ["O", 0.7955, 0.8994, 0.6758], ["O", 0.3181, 0.6286, 0.9625], ["Ge", 0.2734, 0.8311, 0.7366], ["O", 0.5309, 0.3181, 0.6775], ["O", 0.3641, 0.182, 0.628], ["Hf", 0.4303, 0.0844, 0.9324], ["O", 0.0603, 0.7198, 0.7279], ["Hf", 0.849, 0.6198, 0.8881], ["Hf", 0.7589, 0.534, 0.8244], ["Hf", 0.1001, 0.631, 0.8316], ["O", 0.0458, 0.5018, 0.6241], ["O", 0.6983, 0.9882, 0.7234], ["O", 0.1226, 0.037, 0.7333], ["O", 0.1236, 0.6325, 0.6758]]}, "structure_after_r2scan": {"lattice_angstrom": [[9.567, 5.524, 0.0], [-9.567, 5.524, 0.0], [0.0, 0.0, 47.664]], "sites_fractional": [["Ga", 0.0012, 0.5031, 0.5878], ["Ga", 0.1654, 0.8349, 0.5884], ["Ga", 0.0017, 0.0025, 0.5889], ["Ga", 0.168, 0.3334, 0.5836], ["Ga", 0.3321, 0.6705, 0.5879], ["Ga", 0.3392, 0.1705, 0.5904], ["Ga", 0.5046, 0.4987, 0.5914], ["Ga", 0.6614, 0.8288, 0.5884], ["Ga", 0.4981, 0.002, 0.5884], ["Ga", 0.6686, 0.3386, 0.5889], ["Ga", 0.8352, 0.6746, 0.5912], ["Ga", 0.8301, 0.1632, 0.5825], ["N", 0.168, 0.6688, 0.5741], ["N", 0.3322, 0.0018, 0.5755], ["N", 0.1708, 0.1691, 0.5752], ["N", 0.3353, 0.503, 0.577], ["N", 0.4974, 0.834, 0.5743], ["N", 0.5014, 0.3351, 0.5744], ["N", 0.6652, 0.6652, 0.5756], ["N", 0.8303, 0.997, 0.575], ["N", 0.6669, 0.1693, 0.575], ["N", 0.8366, 0.5065, 0.5761], ["N", 0.0016, 0.8376, 0.5748], ["N", 0.9988, 0.3316, 0.575], ["Ga", 0.1674, 0.6681, 0.5338], ["Ga", 0.3326, 0.0003, 0.5347], ["Ga", 0.168, 0.1653, 0.534], ["Ga", 0.3363, 0.5023, 0.5344], ["Ga", 0.4999, 0.8337, 0.534], ["Ga", 0.4998, 0.3336, 0.5345], ["Ga", 0.6667, 0.6656, 0.535], ["Ga", 0.8328, 0.9975, 0.5337], ["Ga", 0.6647, 0.1672, 0.5337], ["Ga", 0.8332, 0.5019, 0.535], ["Ga", 0.9998, 0.8329, 0.5345], ["Ga", 0.0001, 0.3344, 0.5329], ["N", 0.0, 0.5, 0.5207], ["N", 0.1667, 0.8333, 0.5207], ["N", 0.0, 0.0, 0.5207], ["N", 0.1667, 0.3333, 0.5207], ["N", 0.3333, 0.6667, 0.5207], ["N", 0.3333, 0.1667, 0.5207], ["N", 0.5, 0.5, 0.5207], ["N", 0.6667, 0.8333, 0.5207], ["N", 0.5, 0.0, 0.5207], ["N", 0.6667, 0.3333, 0.5207], ["N", 0.8333, 0.6667, 0.5207], ["N", 0.8333, 0.1667, 0.5207], ["Ga", 0.0, 0.5, 0.4797], ["Ga", 0.1667, 0.8333, 0.4797], ["Ga", 0.0, 0.0, 0.4797], ["Ga", 0.1667, 0.3333, 0.4797], ["Ga", 0.3333, 0.6667, 0.4797], ["Ga", 0.3333, 0.1667, 0.4797], ["Ga", 0.5, 0.5, 0.4797], ["Ga", 0.6667, 0.8333, 0.4797], ["Ga", 0.5, 0.0, 0.4797], ["Ga", 0.6667, 0.3333, 0.4797], ["Ga", 0.8333, 0.6667, 0.4797], ["Ga", 0.8333, 0.1667, 0.4797], ["N", 0.1667, 0.6667, 0.4662], ["N", 0.3333, 1.0, 0.4662], ["N", 0.1667, 0.1667, 0.4662], ["N", 0.3333, 0.5, 0.4662], ["N", 0.5, 0.8333, 0.4662], ["N", 0.5, 0.3333, 0.4662], ["N", 0.6667, 0.6667, 0.4662], ["N", 0.8333, 1.0, 0.4662], ["N", 0.6667, 0.1667, 0.4662], ["N", 0.8333, 0.5, 0.4662], ["N", 0.0, 0.8333, 0.4662], ["N", 1.0, 0.3333, 0.4662], ["Ga", 0.1667, 0.6667, 0.4252], ["Ga", 0.3333, 1.0, 0.4252], ["Ga", 0.1667, 0.1667, 0.4252], ["Ga", 0.3333, 0.5, 0.4252], ["Ga", 0.5, 0.8333, 0.4252], ["Ga", 0.5, 0.3333, 0.4252], ["Ga", 0.6667, 0.6667, 0.4252], ["Ga", 0.8333, 1.0, 0.4252], ["Ga", 0.6667, 0.1667, 0.4252], ["Ga", 0.8333, 0.5, 0.4252], ["Ga", 0.0, 0.8333, 0.4252], ["Ga", 1.0, 0.3333, 0.4252], ["N", 0.0, 0.5, 0.4118], ["N", 0.1667, 0.8333, 0.4118], ["N", 0.0, 0.0, 0.4118], ["N", 0.1667, 0.3333, 0.4118], ["N", 0.3333, 0.6667, 0.4118], ["N", 0.3333, 0.1667, 0.4118], ["N", 0.5, 0.5, 0.4118], ["N", 0.6667, 0.8333, 0.4118], ["N", 0.5, 0.0, 0.4118], ["N", 0.6667, 0.3333, 0.4118], ["N", 0.8333, 0.6667, 0.4118], ["N", 0.8333, 0.1667, 0.4118], ["Ga", 0.0, 0.5, 0.3707], ["Ga", 0.1667, 0.8333, 0.3707], ["Ga", 0.0, 0.0, 0.3707], ["Ga", 0.1667, 0.3333, 0.3707], ["Ga", 0.3333, 0.6667, 0.3707], ["Ga", 0.3333, 0.1667, 0.3707], ["Ga", 0.5, 0.5, 0.3707], ["Ga", 0.6667, 0.8333, 0.3707], ["Ga", 0.5, 0.0, 0.3707], ["Ga", 0.6667, 0.3333, 0.3707], ["Ga", 0.8333, 0.6667, 0.3707], ["Ga", 0.8333, 0.1667, 0.3707], ["N", 0.1667, 0.6667, 0.3573], ["N", 0.3333, 1.0, 0.3573], ["N", 0.1667, 0.1667, 0.3573], ["N", 0.3333, 0.5, 0.3573], ["N", 0.5, 0.8333, 0.3573], ["N", 0.5, 0.3333, 0.3573], ["N", 0.6667, 0.6667, 0.3573], ["N", 0.8333, 1.0, 0.3573], ["N", 0.6667, 0.1667, 0.3573], ["N", 0.8333, 0.5, 0.3573], ["N", 0.0, 0.8333, 0.3573], ["N", 1.0, 0.3333, 0.3573], ["H", 0.3333, 1.0, 0.3359], ["H", 0.1667, 0.1667, 0.3359], ["H", 0.3333, 0.5, 0.3359], ["H", 0.5, 0.8333, 0.3359], ["H", 0.6667, 0.6667, 0.3359], ["H", 0.6667, 0.1667, 0.3359], ["H", 0.8333, 0.5, 0.3359], ["H", 0.0, 0.8333, 0.3359], ["H", 1.0, 0.3333, 0.3359], ["Ga", 0.0012, 0.4978, 0.9997], ["Ga", 0.1645, 0.8288, 0.9992], ["Ga", 0.0043, 0.998, 0.0022], ["Ga", 0.1653, 0.3303, 0.0034], ["Ga", 0.3328, 0.6627, 0.0009], ["Ga", 0.3345, 0.1653, 0.0], ["Ga", 0.5001, 0.501, 0.0012], ["Ga", 0.6689, 0.8349, 0.0019], ["Ga", 0.499, 0.9969, 0.0005], ["Ga", 0.6656, 0.3321, 0.9977], ["Ga", 0.8313, 0.6749, 0.9983], ["Ga", 0.8312, 0.1604, 0.9981], ["N", 0.1673, 0.665, 0.0138], ["N", 0.3319, 0.9965, 0.0129], ["N", 0.1706, 0.1663, 0.015], ["N", 0.3335, 0.498, 0.015], ["N", 0.4983, 0.8317, 0.014], ["N", 0.502, 0.334, 0.0128], ["N", 0.6646, 0.6661, 0.0143], ["N", 0.8375, 0.9998, 0.0141], ["N", 0.6665, 0.167, 0.0125], ["N", 0.8315, 0.5023, 0.0106], ["N", 0.0006, 0.8289, 0.0142], ["N", 0.9952, 0.3279, 0.0132], ["Ga", 0.1668, 0.6669, 0.0543], ["Ga", 0.3327, 0.999, 0.054], ["Ga", 0.1676, 0.1665, 0.0552], ["Ga", 0.3339, 0.5003, 0.0552], ["Ga", 0.4994, 0.8331, 0.0546], ["Ga", 0.5006, 0.3334, 0.054], ["Ga", 0.6669, 0.6666, 0.0547], ["Ga", 0.8343, 0.0007, 0.0546], ["Ga", 0.6671, 0.1673, 0.0537], ["Ga", 0.8326, 0.5007, 0.053], ["Ga", 1.0, 0.832, 0.0545], ["Ga", 0.9984, 0.3322, 0.0542], ["N", 0.0, 0.5, 0.0679], ["N", 0.1667, 0.8333, 0.0679], ["N", 0.0, 0.0, 0.0679], ["N", 0.1667, 0.3333, 0.0679], ["N", 0.3333, 0.6667, 0.0679], ["N", 0.3333, 0.1667, 0.0679], ["N", 0.5, 0.5, 0.0679], ["N", 0.6667, 0.8333, 0.0679], ["N", 0.5, 0.0, 0.0679], ["N", 0.6667, 0.3333, 0.0679], ["N", 0.8333, 0.6667, 0.0679], ["N", 0.8333, 0.1667, 0.0679], ["Ga", 0.0, 0.5, 0.109], ["Ga", 0.1667, 0.8333, 0.109], ["Ga", 0.0, 0.0, 0.109], ["Ga", 0.1667, 0.3333, 0.109], ["Ga", 0.3333, 0.6667, 0.109], ["Ga", 0.3333, 0.1667, 0.109], ["Ga", 0.5, 0.5, 0.109], ["Ga", 0.6667, 0.8333, 0.109], ["Ga", 0.5, 0.0, 0.109], ["Ga", 0.6667, 0.3333, 0.109], ["Ga", 0.8333, 0.6667, 0.109], ["Ga", 0.8333, 0.1667, 0.109], ["N", 0.1667, 0.6667, 0.1224], ["N", 0.3333, 1.0, 0.1224], ["N", 0.1667, 0.1667, 0.1224], ["N", 0.3333, 0.5, 0.1224], ["N", 0.5, 0.8333, 0.1224], ["N", 0.5, 0.3333, 0.1224], ["N", 0.6667, 0.6667, 0.1224], ["N", 0.8333, 1.0, 0.1224], ["N", 0.6667, 0.1667, 0.1224], ["N", 0.8333, 0.5, 0.1224], ["N", 0.0, 0.8333, 0.1224], ["N", 1.0, 0.3333, 0.1224], ["Ga", 0.1667, 0.6667, 0.1635], ["Ga", 0.3333, 1.0, 0.1635], ["Ga", 0.1667, 0.1667, 0.1635], ["Ga", 0.3333, 0.5, 0.1635], ["Ga", 0.5, 0.8333, 0.1635], ["Ga", 0.5, 0.3333, 0.1635], ["Ga", 0.6667, 0.6667, 0.1635], ["Ga", 0.8333, 1.0, 0.1635], ["Ga", 0.6667, 0.1667, 0.1635], ["Ga", 0.8333, 0.5, 0.1635], ["Ga", 0.0, 0.8333, 0.1635], ["Ga", 1.0, 0.3333, 0.1635], ["N", 0.0, 0.5, 0.1769], ["N", 0.1667, 0.8333, 0.1769], ["N", 0.0, 0.0, 0.1769], ["N", 0.1667, 0.3333, 0.1769], ["N", 0.3333, 0.6667, 0.1769], ["N", 0.3333, 0.1667, 0.1769], ["N", 0.5, 0.5, 0.1769], ["N", 0.6667, 0.8333, 0.1769], ["N", 0.5, 0.0, 0.1769], ["N", 0.6667, 0.3333, 0.1769], ["N", 0.8333, 0.6667, 0.1769], ["N", 0.8333, 0.1667, 0.1769], ["Ga", 0.0, 0.5, 0.218], ["Ga", 0.1667, 0.8333, 0.218], ["Ga", 0.0, 0.0, 0.218], ["Ga", 0.1667, 0.3333, 0.218], ["Ga", 0.3333, 0.6667, 0.218], ["Ga", 0.3333, 0.1667, 0.218], ["Ga", 0.5, 0.5, 0.218], ["Ga", 0.6667, 0.8333, 0.218], ["Ga", 0.5, 0.0, 0.218], ["Ga", 0.6667, 0.3333, 0.218], ["Ga", 0.8333, 0.6667, 0.218], ["Ga", 0.8333, 0.1667, 0.218], ["N", 0.1667, 0.6667, 0.2314], ["N", 0.3333, 1.0, 0.2314], ["N", 0.1667, 0.1667, 0.2314], ["N", 0.3333, 0.5, 0.2314], ["N", 0.5, 0.8333, 0.2314], ["N", 0.5, 0.3333, 0.2314], ["N", 0.6667, 0.6667, 0.2314], ["N", 0.8333, 1.0, 0.2314], ["N", 0.6667, 0.1667, 0.2314], ["N", 0.8333, 0.5, 0.2314], ["N", 0.0, 0.8333, 0.2314], ["N", 1.0, 0.3333, 0.2314], ["H", 0.3333, 1.0, 0.2528], ["H", 0.1667, 0.1667, 0.2528], ["H", 0.3333, 0.5, 0.2528], ["H", 0.5, 0.8333, 0.2528], ["H", 0.6667, 0.6667, 0.2528], ["H", 0.6667, 0.1667, 0.2528], ["H", 0.8333, 0.5, 0.2528], ["H", 0.0, 0.8333, 0.2528], ["H", 1.0, 0.3333, 0.2528], ["O", 0.8457, 0.7261, 0.6273], ["O", 0.5196, 0.86, 0.6763], ["O", 0.5078, 0.1808, 0.7765], ["O", 0.4847, 0.4392, 0.8706], ["O", 0.8116, 0.1281, 0.9604], ["O", 0.1176, 0.942, 0.8426], ["Ge", 0.5134, 0.3283, 0.6412], ["O", 0.1504, 0.8061, 0.9603], ["O", 0.3991, 0.9461, 0.9009], ["O", 0.6563, 0.8508, 0.9641], ["Ge", 0.5091, 0.2968, 0.8648], ["O", 0.1974, 0.3296, 0.9652], ["Hf", 0.3648, 0.9513, 0.7968], ["O", 0.1468, 0.8053, 0.6266], ["O", 0.2211, 0.4541, 0.7519], ["Ge", 0.9862, 0.6152, 0.6966], ["Ge", 0.1348, 0.1661, 0.7134], ["O", 0.002, 0.2055, 0.7177], ["Ge", 0.6729, 0.3917, 0.9262], ["Hf", 0.3888, 0.7641, 0.8948], ["Hf", 0.9833, 0.8561, 0.9334], ["O", 0.7529, 0.4168, 0.7879], ["O", 0.2244, 0.7542, 0.8647], ["O", 0.4424, 0.9262, 0.7563], ["O", 0.2542, 0.4835, 0.8691], ["O", 0.5046, 0.9932, 0.6262], ["O", 0.8114, 0.5158, 0.6867], ["O", 0.423, 0.3893, 0.7743], ["O", 0.7572, 0.1721, 0.76], ["Ge", 0.4996, 0.8466, 0.64], ["O", 0.9727, 0.6817, 0.8066], ["O", 0.0234, 0.4918, 0.9622], ["O", 0.5865, 0.5054, 0.7224], ["O", 0.0233, 0.0464, 0.9155], ["O", 0.988, 0.4554, 0.7166], ["O", 0.2878, 0.9491, 0.7085], ["Hf", 0.7712, 0.2311, 0.8828], ["O", 0.249, 0.0381, 0.9167], ["Ge", 0.0916, 0.6411, 0.9418], ["Ge", 0.4486, 0.281, 0.7955], ["O", 0.2852, 0.3599, 0.9191], ["O", 0.0418, 0.5659, 0.7686], ["O", 0.5884, 0.8611, 0.9174], ["Ge", 0.1515, 0.6619, 0.6402], ["O", 0.6266, 0.8165, 0.6259], ["Hf", 0.8408, 0.2283, 0.7176], ["O", 0.8107, 0.7879, 0.9095], ["O", 0.4971, 0.5253, 0.9617], ["O", 0.2731, 0.6881, 0.7279], ["Ge", 0.3707, 0.4624, 0.8896], ["Ge", 0.5499, 0.9523, 0.8408], ["O", 0.8094, 0.416, 0.904], ["Ge", 0.1139, 0.9191, 0.7064], ["O", 0.7685, 0.1474, 0.6804], ["Hf", 0.6378, 0.9352, 0.7641], ["O", 0.4207, 0.0056, 0.8381], ["O", 0.2058, 0.6513, 0.916], ["Ge", 0.3294, 0.4893, 0.9491], ["O", 0.7894, 0.9133, 0.7793], ["Ge", 0.0085, 0.7088, 0.7697], ["O", 0.534, 0.3608, 0.8259], ["O", 0.6888, 0.3109, 0.7272], ["Ge", 0.6857, 0.2817, 0.7652], ["Hf", 0.9317, 0.8827, 0.6531], ["O", 0.2909, 0.1246, 0.8039], ["Ge", 0.2012, 0.1163, 0.8358], ["Hf", 0.6497, 0.7107, 0.9343], ["Hf", 0.1805, 0.1595, 0.9379], ["O", 0.0064, 0.7883, 0.6808], ["Ge", 0.7319, 0.7354, 0.7736], ["O", 0.6644, 0.538, 0.9179], ["O", 0.505, 0.9934, 0.9609], ["O", 0.0033, 0.0332, 0.6257], ["O", 0.3294, 0.6972, 0.6291], ["O", 0.9411, 0.6435, 0.9304], ["O", 0.3499, 0.1619, 0.9615], ["O", 0.4994, 0.4729, 0.6291], ["O", 0.6364, 0.3064, 0.9582], ["O", 0.6605, 0.1281, 0.9172], ["O", 0.5717, 0.7084, 0.7558], ["Ge", 0.6482, 0.4168, 0.7033], ["O", 0.4425, 0.6096, 0.9121], ["O", 0.9279, 0.5628, 0.8544], ["O", 0.0595, 0.0067, 0.9659], ["O", 0.329, 0.1609, 0.8637], ["O", 0.816, 0.7378, 0.9628], ["O", 0.7319, 0.6164, 0.8583], ["O", 0.0856, 0.453, 0.826], ["O", 0.487, 0.7947, 0.8579], ["O", 0.6644, 0.3393, 0.6265], ["O", 0.6876, 0.6321, 0.8025], ["O", 0.111, 0.0536, 0.683], ["Hf", 0.2275, 0.9313, 0.8774], ["O", 0.2675, 0.7609, 0.8067], ["Ge", 0.6594, 0.0003, 0.9432], ["O", 0.1386, 0.2306, 0.8353], ["Hf", 0.4112, 0.4812, 0.7416], ["O", 0.5606, 0.9523, 0.8027], ["O", 0.5191, 0.2633, 0.9057], ["O", 0.1877, 0.8635, 0.7666], ["O", 0.9678, 0.2839, 0.8757], ["O", 0.7035, 0.0763, 0.8554], ["Ge", 0.1308, 0.5344, 0.7421], ["Ge", 0.1014, 0.3525, 0.8516], ["Ge", 0.6951, 0.9663, 0.687], ["O", 0.6673, 0.3044, 0.8583], ["O", 0.865, 0.72, 0.7559], ["O", 0.298, 0.3135, 0.7164], ["O", 0.0416, 0.8134, 0.8927], ["O", 0.7936, 0.8941, 0.6768], ["O", 0.322, 0.6317, 0.9626], ["Ge", 0.2858, 0.8472, 0.7367], ["O", 0.5283, 0.3158, 0.6776], ["O", 0.362, 0.1821, 0.6281], ["Hf", 0.4431, 0.0941, 0.9323], ["O", 0.0549, 0.731, 0.7261], ["Hf", 0.8563, 0.6272, 0.8885], ["Hf", 0.7658, 0.5371, 0.8251], ["Hf", 0.1092, 0.6401, 0.8319], ["O", 0.0476, 0.5018, 0.6242], ["O", 0.7014, 0.9925, 0.7233], ["O", 0.0984, 0.0177, 0.7346], ["O", 0.1266, 0.6315, 0.6757]]}, "definitions": "The barrier for holes is the channel's valence edge less the insulator's, and that for electrons is the insulator's conduction edge less the channel's. By our own rule, the glass's valence edge passes over one filled level for every 20 anions, which in oxides usually puts it 0.2 to 0.7 eV under the highest, and with nitrogen can put it further. Its conduction edge passes over up to as many empty levels that are spread over fewer than ten atoms.", "run_times": ["r²SCAN and HSE06 on the channel's crystal (4 atoms): 11 s on 16 vCPUs (Intel Xeon).", "melt, quench and vibrations of the glass with PET-MAD, 6 runs (105 atoms): 1,406 to 3,034 s each on 4 vCPUs (AMD EPYC).", "r²SCAN relaxation of the glass in the DFT code, 6 runs (105 atoms): 197 to 761 s each on 16 vCPUs (Intel Xeon).", "levels of the glass in the DFT code, once with HSE06 and twice with dielectric-dependent PBE0, 6 runs (105 atoms): 681 to 1,047 s each on 16 vCPUs (Intel Xeon).", "melt and quench of the insulator on the channel with PET-MAD, 10 runs (291 atoms): 1,148 to 2,631 s each on 16 vCPUs (AMD EPYC).", "r²SCAN relaxation of the stack in the DFT code, 10 runs (381 atoms): 416 to 1,495 s each on 16 vCPUs (Intel Xeon)."]}